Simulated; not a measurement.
{"formula": "HfNb2In", "space_group": "P4/mmm", "property": "plasma frequency and Fermi velocity", "method": {"name": "r²SCAN", "program": "The DFT code and BoltzTraP2 26.3.1", "known_error": "In our tests on 28 metals, its plasma frequencies missed the measured ones by 13% in the median and were mostly too high, most of all in the magnets Fe and FeSn, at 1.7 and 2.6 times the measured."}, "notes": ["BoltzTraP2 interpolated the bands from 1530 irreducible k-points. The sums over the Fermi surface are at 300 K, without spin–orbit coupling. The plasma frequency is Drude's, unscreened. All electrons are taken to have one mean free path λ, which isn't calculated. Correlations that make electrons heavier are left out."], "structure": {"cell": {"a": 4.106, "c": 4.643}, "sites": [["Hf", "1a", 0, 0, 0], ["Nb", "2e", 0, 0.5, 0.5], ["In", "1c", 0.5, 0.5, 0]], "relaxed_in": "r²SCAN", "starting_structure": "a calculated one from the Alexandria database"}, "values": {"plasma_frequency_eV": 4.36, "rms_fermi_velocity_1e5_m_per_s": 3.88, "resistivity_times_mean_free_path_1e-16_ohm_m2": 11.1, "lowest_plasma_frequency_eV": 3.72, "highest_plasma_frequency_eV": 4.65, "resistivity_times_mean_free_path_along_best_axis_1e-16_ohm_m2": 10.1, "resistivity_times_mean_free_path_along_worst_axis_1e-16_ohm_m2": 13.7}, "ground_state": {"method": "r²SCAN", "program": "dft", "energy_above_hull_meV_per_atom": 47, "magnetic_order": "none"}, "notes_on_the_results": {"notes": ["The plasma frequency is 4.65 eV in the ab plane and 3.72 along c, with a root mean square of 4.36. On their own k-mesh, these sums have 0.95 states per eV and atom at the Fermi level.", "The resistivity times λ is 10.1 × 10⁻¹⁶ Ω m² in the ab plane and 13.7 along c, with a harmonic mean of 11.1."]}, "run_times": {"this_property": ["r²SCAN single point with band energies, 6 runs (4 atoms, 588 k-points): from 12 s (bands at 100 k-points) to 18 s (bands at 320 k-points) on 4 vCPUs (AMD EPYC), summing to 94 s.", "r²SCAN single point with band energies (4 atoms, 588 k-points, bands at 1,530 k-points): 10 s on 16 vCPUs (AMD EPYC).", "BoltzTraP2, band interpolation and Boltzmann transport, 4 runs (4 atoms, 3 bands): from 7 s (100 irreducible k-points) to 22 s (1,530 irreducible k-points) on 4 vCPUs (AMD EPYC), summing to 43 s.", "Together these used 12 vCPU-minutes."]}}